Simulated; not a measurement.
{"formula": "Na2BaFeV2O8", "space_group": "C2/m", "property": "a calculation that gave no result", "of": {"calculation": "a slab", "settings": {"faces": 3, "most_electrons": 3000, "hybrid_electrons": 1650, "states": true, "thickness": 12, "hybrid": true}, "face": "(1 0 0)"}, "method": {"name": "a slab, for the crystal as relaxed in r²SCAN+U (U = 2.5 eV on Fe and 1 eV on V)", "program": "dft"}, "notes": ["The remaining notes are on the crystal's structure and ground state.", "In our tests on oxides, the gap in r²SCAN with a U missed measured ones by 0.5 eV on average, and was about as often too wide as too narrow.", "r²SCAN+U can choose the wrong magnetic order, or give one to a crystal that really has none.", "With a U, an order of the d orbitals can distort a crystal far more than it really does."], "caution": "The crystal's structure or ground state is in some doubt; see the notes after the results.", "structure": {"cell": {"a": 9.767, "b": 5.564, "c": 7.066, "beta": 90.02}, "sites": [["Na", "4i", 0.3366, 0, 0.6624], ["Ba", "2a", 0, 0, 0], ["Fe", "2c", 0, 0, 0.5], ["V", "4i", 0.333, 0, 0.2273], ["O", "4i", 0.1692, 0, 0.3132], ["O", "4i", 0.335, 0, 0.9883], ["O", "8j", 0.085, 0.2517, 0.683]], "relaxed_in": "r²SCAN+U (U = 2.5 eV on Fe and 1 eV on V)", "starting_structure": "a measured one from the Crystallography Open Database"}, "ground_state": {"method": "r²SCAN+U", "program": "dft", "energy_above_hull_meV_per_atom": 0, "magnetic_order": "ferromagnetic", "kind_of_order_is_decided_in_this_method": false}, "notes_on_the_results": {"notes": ["The slab of (1 0 0) gave no values. A run needed more time or memory than it was given.", "The remaining notes are on the crystal's structure and ground state.", "The crystal's structure is within 0.1 Å of space group P-3m1.", "The crystal's relaxation began in space group P-3m1 with 14 atoms in the primitive cell, and didn't keep that symmetry.", "The magnetic order is undecided, since the lowest states are too close to rank with confidence.", "The gap depends on the order: in r²SCAN+U and on the same k-points, another state, with opposed spins and no net moment, has a gap that is 0.07 eV wider."]}, "run_times": {"this_calculation": ["The learned potential PET-OMat, first guess at the structure, which DFT may not use (14 atoms): 10 s on 4 vCPUs (AMD EPYC).", "The learned potential PET-OMat, screening and relaxations of candidate slabs, 3 runs (at most 96 atoms): from 3.6 min (1 face) to 13 min (13 faces) on 16 vCPUs (AMD EPYC), summing to 22 min.", "r²SCAN+U relaxation in a fixed cell, 4 runs (spin-polarised): from 62 s (14 atoms, 72 k-points, 10 steps) to 9.2 min (84 atoms, 6 k-points, cell with vacuum, 9 steps) on 16 vCPUs (AMD EPYC), summing to 15 min.", "r²SCAN+U single point (14 atoms, 72 k-points, spin-polarised): 28 s on 4 vCPUs (AMD EPYC).", "r²SCAN+U single point, 3 runs (spin-polarised): from 22 s (28 atoms, 30 k-points) to 80 s (56 atoms, 8 k-points, cell with vacuum) on 16 vCPUs (AMD EPYC), summing to 2.8 min.", "r²SCAN+U relaxation in a fixed cell, with its SCF unconverged (84 atoms, 6 k-points, spin-polarised, cell with vacuum): 23 min on 16 vCPUs (AMD EPYC).", "r²SCAN+U relaxation in a fixed cell, unfinished (84 atoms, 6 k-points, spin-polarised, cell with vacuum): 6.3 h on 32 vCPUs (AMD EPYC).", "r²SCAN+U single point with band energies (14 atoms, 36 k-points, bands at 1 k-point, spin-polarised): 13 s on 4 vCPUs (AMD EPYC).", "HSE06 single point with band energies (14 atoms, 36 k-points, bands at 2 k-points, spin-polarised): 34 s on 16 vCPUs (AMD EPYC).", "Together these used 217 vCPU-hours."]}}